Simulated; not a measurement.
{"formula": "Ca5Pd2Ag2", "space_group": "Cmce", "property": "orbital make-up of the electronic states", "method": {"name": "r²SCAN, with Löwdin's projections of the states", "program": "our DFT code", "known_error": "In our tests on 61 crystals, our DFT code and VASP agreed within 0.05 eV on a centre and 1 point on a share nine times in ten, but another choice of orbitals often changes a share by 10 to 60% of itself, and typically moves a centre by 0.1 eV, or by 0.3 for an early metal's d and 0.7 for a metal's p."}, "notes": ["Our DFT code projects the states on free atoms' orbitals, made orthogonal by Löwdin's method, and our own script averages over energy, so counts and shares are approximate.", "A shell's centre is the mean energy of the middle 80% of its filled states, over all its element's atoms, and its marks are the means around their 10% and 90% points. Its count includes its share of the bonds, so a formally empty shell has one too.", "Energies are from the Fermi level, and states are counted down to −12 eV. A shell may have gaps between its marks, so its centre is a mean and needn't be a level. Weight in a distant band can pull a mark far out, and the centre too.", "Densities of states are of both spins, and are converged to about 5%, except beside narrow peaks and in dips. Those at the Fermi level are averaged over about 0.1 eV, so beside a steep edge they take in its tail.", "The empty d shell of Ca is projected on for the shares, and not for the counts.", "The d shell of Ca is wide enough to take in part of the neighbours' states, so its weight at the Fermi level can be too high."], "caution": "Some of these results are doubtful; see the notes after them.", "structure": {"cell": {"a": 15.51, "b": 7.8, "c": 7.82}, "sites": [["Ca", "4a", 0, 0, 0], ["Ca", "16g", 0.1305, 0.1723, 0.3309], ["Pd", "8f", 0, 0.1238, 0.625], ["Ag", "8d", 0.2078, 0, 0]], "relaxed_in": "r²SCAN", "starting_structure": "a calculated one from the Alexandria database"}, "values": {"filled_shells": {"Pd 4d": {"electrons_per_atom": 9.7, "centre_eV": -2.87, "lower_mark_eV": -3.5, "upper_mark_eV": -2.2}, "Ag 4d": {"electrons_per_atom": 9.9, "centre_eV": -5.11, "lower_mark_eV": -5.2, "upper_mark_eV": -4.9}}, "states_at_the_fermi_level_per_eV_per_atom": 0.54, "mean_states_per_eV_per_atom_in_ranges_from_the_fermi_level": {"−1.5 to 0 eV": 0.37, "−0.3 to 0 eV": 0.43, "0 to 0.3 eV": 0.54, "0 to 1.5 eV": 0.68}, "shares_at_the_fermi_level_percent": {"Ca 3d": 47, "Pd 4d": 4, "Ag 4d": 1, "the rest": 49}, "states_at_the_fermi_level_per_eV_per_atom_of_its_element": {"Ca 3d": 0.46, "Pd 4d": 0.098, "Ag 4d": 0.02}}, "ground_state": {"method": "r²SCAN", "program": "our DFT code", "energy_above_hull_meV_per_atom": 46, "magnetic_order": "none"}, "notes_on_the_results": {"notes": ["Within 1.5 eV of the Fermi level the density of states, per eV and atom and averaged over about 0.1 eV, is highest (1.37) at the upper end of that range. Within 1.5 eV of the Fermi level it is lowest (0.24) at −1.10 eV.", "The rest of the states lies in shells that aren't named, such as most elements' outer s, or in no orbital, as between the atoms. At the Fermi level it is so large that the named shells are a poor description. Most metals' empty p shells aren't projected on, so their neighbours' counts and shares take in part of that weight."]}, "run_times": {"this_property": ["Our DFT code, r²SCAN single point with density of states, 2 runs (18 atoms, 5×5×5 k-mesh, 900-point k-mesh for the density of states): 51 to 77 s each on 16 vCPUs.", "Of these, the runs added for the analysis of the shells (methods run: r²SCAN) used 21 vCPU-minutes.", "Of these, the runs added for the analysis of the Fermi level (methods run: r²SCAN) used 14 vCPU-minutes.", "A calculation may also rest on runs that weren't added for it."]}}